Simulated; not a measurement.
{"formula": "SrZn2InAl", "space_group": "I4mm", "property": "optical response and colour of a metal", "method": {"name": "r²SCAN", "program": "dft", "known_error": "In our tests on 21 metals, its reflectance near 633 nm missed the measured one by 4 percentage points in the median, but by 19 to 28 in copper, TiN and AuAl₂, and in an earlier test by 38 in VN."}, "notes": ["The spectrum is that of independent particles, without local fields or spin–orbit coupling. The free electrons' damping isn't calculated, but taken as 0.1 eV. The transitions between bands are smeared by 0.1 eV, and their lifetimes, which would smooth peaks and dips, are left out.", "A reflectance is a flat surface's at normal incidence, and the colour is that of its mirror reflection in daylight. They and ε are means over polarisations. The film is free-standing and has that mean ε, and the sunlight is AM1.5G. The sphere is far smaller than the wavelength, and a value for a range is a mean over photon energy. The dip is the lowest clear local minimum from 390 to 750 nm, and its place is only rough.", "The lowest plasmon is taken as the first energy at which ε₁ rises through zero with an ε₂ under 2, or under 5 if that zero is sharp. The strongest peak of energy loss can lie far higher. Over 8 eV ε₁ often grazes zero, so the plasmon can be many eV wide, and another zero could have counted. Its energy hasn't been tested against measurement."], "values": {"unscreened_plasma_energy_of_free_electrons_eV": 5.93, "least_unscreened_plasma_energy_over_polarisations_eV": 5.73, "polarisation_of_plasmon_and_onset": "none, as they are those of the mean ε", "lowest_plasmon_eV": 11.52, "interband_onset_eV": null, "reflectance_percent": {"450 nm": 53, "550 nm": 58, "633 nm": 56, "650 nm": 54}, "permittivity_at_633_nm": {"ε1": -3.1, "ε2": 24}, "dip_in_reflectance": {"wavelength_nm": 720, "reflectance_percent": 50}, "interband_ε2": {"0.5 eV": 38, "0.75 eV": 22, "1 eV": 15, "1.25 eV": 17, "1.5 eV": 15, "2 eV": 23, "3 eV": 17, "5 eV": 3.7}, "plasmonic_quality_−ε1/ε2_at_633_nm": 0.13, "colour_CIELAB": {"L*": 80, "a*": -1, "b*": 3, "C*": 4}, "sunlight_absorbed_by_an_opaque_piece_percent": 37, "daylight_through_a_10_nm_film_percent": 23, "width_of_hyperbolic_range_eV": 0.0, "absorption_of_a_small_sphere_in_water_um2_per_um3": {"400 to 700 nm": 15, "700 to 1350 nm": 7.2}, "mean_interband_ε2_from_800_to_2500_nm": 20}, "structure": {"cell": {"a": 4.488, "c": 11.191}, "sites": [["Sr", "2a", 0, 0, 0], ["Zn", "4b", 0, 0.5, 0.2373], ["In", "2a", 0, 0, 0.3772], ["Al", "2a", 0, 0, 0.6231]], "relaxed_in": "r²SCAN", "starting_structure": "a calculated one from the Open Quantum Materials Database"}, "ground_state": {"method": "r²SCAN", "program": "dft", "energy_above_hull_meV_per_atom": 78, "magnetic_order": "none"}, "notes_on_the_results": {"notes": ["The free electrons' plasma energy is 5.93 eV (5.7 across c and 6.3 along c). The mean ε₁ first rises through zero at 1.66 eV, but with an ε₂ of 15 that is too damped to count as a plasmon. The lowest zero that is sharp, or has little loss, is the plasmon at 11.52 eV.", "Up to 8 eV, the mean ε₂ of the transitions between bands has a local peak of 24 at 2.0 eV. It is already over 1 at 0.3 eV, the lowest energy that is looked at, so no onset is given. A clear window, in which it stays under 1 just above the plasmon, is looked for only where the plasmon lies under 5 eV.", "At 633 nm, by axis, ε is −6.0 + 32i across c and 2.8 + 10i along c. Depending on the polarisation, it reflects 64% across c and 38% along c, a contrast of 26 points.", "Between 0.5 and 5 eV, a small sphere of it in water absorbs with its most prominent peak at 1.66 eV, where its cross-section for each volume is 13 μm² per μm³ and ε is −5.1 + 8.4i for the polarisation that absorbs most. By 5 eV that cross-section has risen further, to 130. The sphere's plasmon needs ε₁ near −3.5 and a small ε₂.", "From 1.90 eV to 2.84 eV, ε₁ is negative for one polarisation and positive for another, and that is the widest of several such stretches. But to count as hyperbolic it has to be larger in size than ε₂ in both, and no such range is 0.05 eV wide. Within that stretch it comes nearest at 2.04 eV, where ε is −9.9 + 27i across c and 3.8 + 12i along c."]}, "run_times": {"this_property": ["r²SCAN single point with independent-particle optics (5 atoms, 512 k-points, 64 bands, k·p interpolation between the k-points): 31 s on 4 vCPUs (AMD EPYC)."]}}